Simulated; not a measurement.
{"material": "Re on Ga₂AsSb(001)", "family": "semiconductors under one contact", "design": {"semiconductor": "Ga2AsSb", "face": "(001)", "contact": "Re"}, "name": "Re on Ga₂AsSb(001)", "semiconductor": "Ga2AsSb", "semiconductor_face": "(001)", "contact": "Re", "contact_structure": "hcp", "contact_space_group": "P6_3/mmc", "spin": "none, so any magnetic order is left out", "terminating_element": null, "segregated_element": null, "method": "Periodic cells of alternating semiconductor and contact, each with two interfaces and its own orientation of the contact, which takes the strain. The learned potential PET-MAD chose each cell's endings and arrangement. Our DFT code then relaxed all but the semiconductor's middle in r²SCAN (PAW, 480 eV). A barrier joins r²SCAN's Fermi level to the bulk's HSE06 band edges through the electrostatic potential in that middle, with spin–orbit coupling in the valence edge. It and the interface energy are means of the cell's two interfaces. The interface energy is against the bulk semiconductor and the strained contact, whose strain energy is the learned potential's, at the chemical potentials given, which are in the middle of any range that is left free, and against the pure element for any added atoms. That with no reservoir has each cell at the potentials that favour it least, of those that the two crystals allow with the difference between the two mixed elements held as given. A relaxation has settled once its forces are under 0.12 eV/Å and the next step promises under 0.03 eV, or once they are under 0.35 eV/Å and two steps have gained under 0.03 eV.", "check_against_measurements": {"summary": "The calculated electron barriers were compared with 84 published values, for cleanly laid metals and a few silicides on 16 semiconductors, and their difference between two semiconductors under one contact was 0.42 eV off (root mean square), or 0.38 eV without two partly finished cases. Diamond, SiC, GaN and ZnO were then set aside, as their barriers had been 0.6 to 1.2 eV off in separate checks of changing the contact, and on the other eleven it was 0.30 eV off, against 0.58 eV for predicting none, with barriers that were 0.16 eV too low on average, and nearly 0.4 eV on ZnS, ZnTe and CdTe. The difference between two contacts on one III–V crystal was worse than predicting none, and so was that between two nitrides or other such compounds on Si or Ge. On Ge, counting a later comparison, six of the seven contacts that were calculated under 0.35 eV measure 0.49 to 0.60. The ordered alloys, InAs, GaSb, AlSb, AlP, BP, BAs, BeTe, CdSe, the polar faces of CdS, compound contacts on any of these but Si and Ge, hole barriers, interface energies and the effect of changing the face are unchecked.", "properties": {"electron barrier": {"bar": "missed, with an error in a change of 0.42 eV, against a bar of 0.40 and 1.50 for predicting no change, once two partly finished cases are counted", "least_change_taken_as_resolved": "0.45 eV"}}, "failed": {"a barrier's change between two contacts on one III–V crystal": "an error in a change of 0.22 eV, against a bar of 0.40 and 0.17 for predicting no change", "a barrier's change between two nitrides or other such compounds on Si or Ge": "an error in a change of 0.36 eV, against a bar of 0.40 and 0.26 for predicting no change"}}, "notes": ["with one cell, the barrier is that of the arrangement found, and another search could give a different one", "arsenic's chemical potential is against its layers as r²SCAN relaxed them, which lie much further apart than in grey arsenic", "every interface is clean and at 0 K; the search lets the outer 3 to 4 Å of each crystal mix, which for a reactive metal can take up most or all of the contact, as that may be only 11 Å thick", "the search is short and can miss the lowest arrangement, and the barriers have no image lowering or band bending", "the k-mesh is shifted to leave out the zone's centre, so states at a band's very edge aren't sampled; a negative barrier means that the Fermi level lies in the band, and its size is rough", "VASP supplied the band edges' small steps from the k-mesh to the true extrema, and the spin–orbit shift", "the two mixed elements' chemical potentials differ as the energies of formation of GaAs and GaSb do, or as nearly as the contact allows", "Ga₂AsSb is an ordered crystal, which stands for the alloy with equal parts", "a parent compound's calculated gap is 0.2 to 0.4 eV too narrow, so this crystal's is probably narrower than the real alloy's"], "caution": "Some of these results are doubtful; see the notes after them.", "electron_barrier_eV": 0.13, "hole_barrier_eV": 0.28, "hse06_band_gap_eV": 0.41, "interface_energy_J_per_m2": 1.4, "interface_energy_with_no_reservoir_J_per_m2": 1.47, "values_are": "means over the cells", "cells_without_a_result": 0, "barrier_standard_error_eV": 0.14, "barrier_standard_error_is": "from the 0.14 eV by which such a contact's cells usually scatter", "chemical_potentials_against_the_elements_eV": {"Ga": -0.2, "As": -0.63, "Sb": -0.2, "Re": 0.0}, "cells": [{"contact_face": "(0001)", "contact_strains_percent": [4.9, 0.9], "area_angstrom2": 104.6, "formula": "As30Ga49Re119Sb24", "electron_barrier_eV": 0.13, "hole_barrier_eV": 0.28, "interface_energy_J_per_m2": 1.4, "rough_electron_barriers_at_the_semiconductors_upper_and_lower_faces_from_the_field_in_its_middle_eV": [0.03, 0.23], "depth_of_the_deepest_atom_whose_bonding_differs_from_the_bulks_angstrom": 4.3, "k_mesh": [4, 2, 1], "largest_force_eV_per_angstrom": 0.077, "relaxation_settled": true, "thickest_mixed_layer_angstrom": 0.2, "contact_atoms": 119, "contact_atoms_over_3.6_angstrom_from_the_semiconductors": 87, "structure_from_the_learned_potential": {"lattice_angstrom": [[-8.351, 0.0, 0.0], [-4.176, -12.527, 0.0], [-4.282, -5.424, 42.337]], "species": ["Re", "Re", "Re", "Re", "Re", "Re", "Re", "Re", "Re", "Re", "Re", "Re", "Re", "Re", "Re", "Re", "Re", "Re", "Re", "Re", "Re", "Re", "Re", "Ga", "Re", "Re", "Re", "Re", "Re", "Re", "As", "As", "As", "As", "As", "As", "Ga", "Ga", "Ga", "Ga", "Ga", "Sb", "Sb", "Sb", "Sb", "Sb", "Sb", "Ga", "Ga", "Ga", "Ga", "Ga", "Ga", "As", "As", "As", "As", "As", "As", "Ga", "Ga", "Ga", "Ga", "Ga", "Ga", "Sb", "Sb", "Sb", "Sb", "Sb", "Sb", "Ga", "Ga", "Ga", "Ga", "Ga", "Ga", "As", "As", "As", "As", "As", "As", "Ga", "Ga", "Ga", "Ga", "Ga", "Ga", "Sb", "Sb", "Sb", "Sb", "Sb", "Sb", "Ga", "Ga", "Ga", "Ga", "Ga", "Ga", "As", "As", "As", "As", "As", "As", "Ga", "Ga", "Ga", "Ga", "Ga", "Ga", "Sb", "Sb", "Sb", "Sb", "Sb", "Sb", "Ga", "Ga", "Ga", "Ga", "Ga", "Ga", "Ga", "As", "As", "As", "As", "As", "As", "Re", "Re", "Re", "Re", "Re", "Re", "Re", "Re", "Re", "Re", "Re", "Re", "Re", "Re", "Re", "Re", "Re", "Re", "Re", "Re", "Re", "Re", "Re", "Re", "Re", "Re", "Re", "Re", "Re", "Re", "Re", "Re", "Re", "Re", "Re", "Re", "Re", "Re", "Re", "Re", "Re", "Re", "Re", "Re", "Re", "Re", "Re", "Re", "Re", "Re", "Re", "Re", "Re", "Re", "Re", "Re", "Re", "Re", "Re", "Re", "Re", "Re", "Re", "Re", "Re", "Re", "Re", "Re", "Re", "Re", "Re", "Re", "Re", "Re", "Re", "Re", "Re", "Re", "Re", "Re", "Re", "Re", "Re", "Re", "Re", "Re", "Re", "Re", "Re", "Re"], "cartesian_positions_angstrom": [[-8.177, -8.816, -17.078], [-4.01, -1.323, -17.053], [-9.58, -11.297, -16.996], [-9.566, -6.267, -16.988], [-6.782, -11.29, -16.981], [-2.586, -3.828, -16.982], [-6.748, -6.266, -16.976], [-5.393, -3.788, -16.975], [-8.144, -3.764, -16.973], [-1.202, -1.251, -16.953], [-3.968, -6.328, -16.937], [-6.805, -1.28, -16.936], [-10.974, -8.823, -16.906], [-5.392, -8.819, -16.904], [-4.013, -11.292, -16.853], [-2.653, -0.442, -14.932], [-1.2, -2.911, -14.925], [-3.956, -2.94, -14.92], [-5.388, -5.392, -14.9], [-6.918, -7.897, -14.908], [-5.391, -0.438, -14.894], [-8.111, -5.371, -14.896], [-9.536, -7.902, -14.882], [-8.192, -10.42, -14.827], [-2.544, -5.441, -14.774], [-10.948, -10.517, -14.725], [-5.424, -10.508, -14.714], [-6.724, -2.97, -14.765], [-3.997, -7.962, -14.729], [-8.183, -0.392, -14.661], [-5.673, -8.588, -12.926], [-10.775, -8.8, -12.891], [-5.73, -12.325, -12.849], [-2.521, -3.679, -12.876], [-10.725, -12.135, -12.814], [-6.696, -4.693, -12.81], [-4.571, -1.718, -12.791], [-8.754, -6.622, -12.784], [-4.165, -6.151, -12.744], [-8.332, -2.247, -12.736], [-5.946, -10.436, -11.244], [-8.487, -10.434, -10.517], [-9.07, -6.325, -10.187], [-4.89, -2.022, -10.185], [-3.607, -10.432, -10.18], [-3.616, -6.309, -10.15], [-7.79, -2.034, -10.139], [-4.21, -4.168, -8.736], [-8.416, -12.373, -8.738], [-8.421, -8.5, -8.734], [-8.386, -4.178, -8.731], [-4.115, -8.45, -8.602], [-4.113, -12.414, -8.596], [-10.411, -8.352, -7.2], [-2.114, -4.081, -7.321], [-6.287, -8.333, -7.372], [-6.289, -4.265, -7.321], [-10.407, -12.519, -7.204], [-6.286, -12.539, -7.372], [-10.437, -10.436, -5.854], [-10.435, -6.215, -5.91], [-6.27, -10.436, -5.961], [-6.267, -6.317, -5.911], [-6.258, -2.128, -5.911], [-2.092, -2.027, -5.911], [-8.351, -10.439, -4.326], [-8.351, -6.264, -4.326], [-4.176, -10.439, -4.326], [-4.176, -6.264, -4.326], [-4.176, -2.088, -4.326], [-8.351, -2.088, -4.326], [-8.351, -8.351, -2.748], [-8.351, -4.176, -2.748], [-4.176, -8.351, -2.748], [-4.176, -4.176, -2.748], [-8.351, -12.527, -2.748], [0.0, 0.0, -2.748], [-10.439, -8.351, -1.374], [-2.088, -4.176, -1.374], [-6.264, -8.351, -1.374], [-6.264, -4.176, -1.374], [-10.439, -12.527, -1.374], [-6.264, -12.527, -1.374], [-10.439, -10.439, 0.0], [-10.439, -6.264, 0.0], [-6.264, -10.439, 0.0], [-6.264, -6.264, 0.0], [-6.264, -2.088, 0.0], [-2.088, -2.088, 0.0], [-8.351, -10.439, 1.579], [-8.351, -6.264, 1.579], [-4.176, -10.439, 1.579], [-4.176, -6.264, 1.579], [-4.176, -2.088, 1.579], [-8.351, -2.088, 1.579], [-8.351, -8.351, 3.158], [-8.351, -4.176, 3.158], [-4.176, -8.351, 3.158], [-4.176, -4.176, 3.158], [-8.351, -12.527, 3.158], [0.0, 0.0, 3.158], [-10.439, -8.351, 4.531], [-2.088, -4.176, 4.531], [-6.264, -8.351, 4.531], [-6.264, -4.176, 4.531], [-10.439, -12.527, 4.531], [-6.264, -12.527, 4.531], [-10.434, -10.446, 5.93], [-10.408, -6.222, 5.923], [-6.255, -10.448, 5.93], [-6.3, -6.224, 5.938], [-6.208, -2.107, 5.916], [-2.164, -2.108, 5.917], [-4.187, -2.445, 7.506], [-8.359, -2.647, 7.435], [-4.162, -11.034, 7.482], [-4.172, -6.166, 7.486], [-8.379, -5.554, 7.521], [-8.338, -10.084, 7.519], [-4.137, -0.017, 8.389], [-4.142, -8.611, 8.432], [-4.177, -5.813, 10.158], [-4.118, -11.255, 10.223], [-8.285, -9.703, 10.228], [-8.636, -5.673, 10.218], [-8.297, -2.837, 10.211], [-2.452, -0.049, 10.267], [-2.626, -3.397, 10.271], [-5.791, -0.053, 10.28], [-5.663, -3.414, 10.294], [-10.806, -8.349, 10.298], [-5.795, -8.317, 10.314], [-8.286, -11.74, 12.083], [-4.111, -9.254, 12.103], [-2.682, -1.665, 12.158], [-5.539, -1.67, 12.165], [-4.112, -4.179, 12.2], [-2.68, -6.709, 12.215], [-9.638, -4.222, 12.271], [-6.955, -4.27, 12.284], [-5.52, -6.727, 12.271], [-5.527, -11.724, 12.376], [-11.051, -11.716, 12.378], [-9.685, -9.241, 12.376], [-6.889, -9.241, 12.383], [-8.262, -6.78, 12.399], [-8.288, -1.651, 12.432], [-4.111, -0.873, 14.29], [-11.099, -8.342, 14.36], [-4.099, -5.855, 14.341], [-5.471, -8.358, 14.379], [-5.504, -3.356, 14.362], [-2.724, -3.35, 14.365], [-9.683, -5.867, 14.384], [-8.285, -3.35, 14.413], [-9.653, -10.898, 14.424], [-6.923, -10.905, 14.426], [-6.856, -0.865, 14.421], [-1.364, -0.867, 14.421], [-6.876, -5.869, 14.411], [-4.113, -10.822, 14.434], [-8.288, -8.392, 14.461], [-6.87, -9.224, 16.621], [-9.704, -9.22, 16.614], [-8.285, -11.764, 16.645], [-4.105, -9.189, 16.644], [-11.072, -11.711, 16.617], [-5.481, -1.705, 16.607], [-5.498, -11.713, 16.619], [-8.284, -1.684, 16.626], [-6.885, -4.197, 16.623], [-2.738, -1.704, 16.608], [-9.686, -4.199, 16.612], [-8.286, -6.701, 16.638], [-4.11, -4.208, 16.578], [-2.72, -6.702, 16.608], [-5.487, -6.704, 16.608], [-6.894, -10.876, 18.793], [-9.672, -10.875, 18.786], [-4.109, -0.868, 18.812], [-4.106, -10.865, 18.791], [-6.886, -0.853, 18.788], [-5.495, -3.355, 18.781], [-1.332, -0.854, 18.788], [-8.286, -3.354, 18.793], [-6.889, -5.863, 18.786], [-2.723, -3.357, 18.78], [-9.677, -5.86, 18.785], [-8.283, -8.372, 18.78], [-4.109, -5.85, 18.785], [-11.064, -8.353, 18.8], [-5.501, -8.352, 18.796], [-6.882, -9.218, 20.976], [-9.674, -9.222, 20.976], [-8.282, -11.739, 20.983], [-4.108, -9.207, 20.985], [-11.064, -11.723, 20.984], [-5.502, -1.712, 20.993], [-5.491, -11.724, 20.981], [-8.284, -1.687, 20.985], [-6.884, -4.2, 20.967], [-2.714, -1.712, 20.989], [-9.687, -4.2, 20.97], [-8.284, -6.704, 20.987], [-4.109, -4.198, 20.986], [-2.722, -6.695, 20.981], [-5.495, -6.699, 20.993], [-6.893, -10.888, 23.134], [-9.652, -10.877, 23.151], [-4.108, -0.868, 23.184], [-4.099, -10.858, 23.145], [-6.878, -0.85, 23.168], [-5.491, -3.367, 23.194], [-1.344, -0.847, 23.177], [-8.285, -3.376, 23.13], [-6.882, -5.851, 23.17], [-2.732, -3.37, 23.194], [-9.699, -5.854, 23.174], [-8.276, -8.387, 23.132], [-4.102, -5.83, 23.166], [-11.056, -8.346, 23.131], [-5.498, -8.355, 23.166]]}, "structure_relaxed_in_r2scan": {"lattice_angstrom": [[-8.351, 0.0, 0.0], [-4.176, -12.527, 0.0], [-4.314, -5.449, 42.381]], "species": ["Re", "Re", "Re", "Re", "Re", "Re", "Re", "Re", "Re", "Re", "Re", "Re", "Re", "Re", "Re", "Re", "Re", "Re", "Re", "Re", "Re", "Re", "Re", "Ga", "Re", "Re", "Re", "Re", "Re", "Re", "As", "As", "As", "As", "As", "As", "Ga", "Ga", "Ga", "Ga", "Ga", "Sb", "Sb", "Sb", "Sb", "Sb", "Sb", "Ga", "Ga", "Ga", "Ga", "Ga", "Ga", "As", "As", "As", "As", "As", "As", "Ga", "Ga", "Ga", "Ga", "Ga", "Ga", "Sb", "Sb", "Sb", "Sb", "Sb", "Sb", "Ga", "Ga", "Ga", "Ga", "Ga", "Ga", "As", "As", "As", "As", "As", "As", "Ga", "Ga", "Ga", "Ga", "Ga", "Ga", "Sb", "Sb", "Sb", "Sb", "Sb", "Sb", "Ga", "Ga", "Ga", "Ga", "Ga", "Ga", "As", "As", "As", "As", "As", "As", "Ga", "Ga", "Ga", "Ga", "Ga", "Ga", "Sb", "Sb", "Sb", "Sb", "Sb", "Sb", "Ga", "Ga", "Ga", "Ga", "Ga", "Ga", "Ga", "As", "As", "As", "As", "As", "As", "Re", "Re", "Re", "Re", "Re", "Re", "Re", "Re", "Re", "Re", "Re", "Re", "Re", "Re", "Re", "Re", "Re", "Re", "Re", "Re", "Re", "Re", "Re", "Re", "Re", "Re", "Re", "Re", "Re", "Re", "Re", "Re", "Re", "Re", "Re", "Re", "Re", "Re", "Re", "Re", "Re", "Re", "Re", "Re", "Re", "Re", "Re", "Re", "Re", "Re", "Re", "Re", "Re", "Re", "Re", "Re", "Re", "Re", "Re", "Re", "Re", "Re", "Re", "Re", "Re", "Re", "Re", "Re", "Re", "Re", "Re", "Re", "Re", "Re", "Re", "Re", "Re", "Re", "Re", "Re", "Re", "Re", "Re", "Re", "Re", "Re", "Re", "Re", "Re", "Re"], "cartesian_positions_angstrom": [[-8.144, -8.787, -17.09], [-3.977, -1.328, -17.076], [-9.527, -11.27, -17.012], [-9.515, -6.262, -16.998], [-6.792, -11.274, -16.984], [-2.563, -3.808, -16.97], [-6.718, -6.254, -16.994], [-5.381, -3.772, -16.983], [-8.117, -3.797, -16.984], [-1.186, -1.237, -16.975], [-3.935, -6.3, -16.996], [-6.795, -1.286, -16.926], [-10.957, -8.812, -16.94], [-5.364, -8.789, -16.938], [-3.992, -11.299, -16.93], [-2.625, -0.408, -14.999], [-1.108, -2.871, -14.953], [-3.925, -2.878, -14.941], [-5.34, -5.403, -14.965], [-6.909, -7.891, -14.927], [-5.414, -0.423, -14.985], [-8.089, -5.39, -14.918], [-9.532, -7.91, -14.944], [-8.176, -10.359, -14.805], [-2.502, -5.434, -14.82], [-10.926, -10.497, -14.804], [-5.371, -10.503, -14.798], [-6.698, -3.011, -14.74], [-3.992, -7.948, -14.756], [-8.216, -0.371, -14.649], [-5.662, -8.594, -12.954], [-10.782, -8.79, -12.922], [-5.808, -12.264, -12.886], [-2.48, -3.64, -12.969], [-10.692, -12.1, -12.863], [-6.646, -4.759, -12.831], [-4.953, -1.88, -12.841], [-8.793, -6.672, -12.814], [-4.115, -6.118, -12.77], [-8.187, -2.163, -12.726], [-5.948, -10.416, -11.209], [-8.518, -10.421, -10.5], [-9.079, -6.322, -10.192], [-4.934, -2.053, -10.191], [-3.565, -10.439, -10.209], [-3.605, -6.313, -10.162], [-7.808, -2.057, -10.109], [-4.227, -4.182, -8.716], [-8.429, -12.388, -8.746], [-8.432, -8.486, -8.716], [-8.402, -4.202, -8.695], [-4.104, -8.464, -8.607], [-4.114, -12.41, -8.602], [-10.413, -8.353, -7.188], [-2.131, -4.089, -7.298], [-6.286, -8.344, -7.366], [-6.298, -4.28, -7.296], [-10.408, -12.525, -7.2], [-6.294, -12.537, -7.369], [-10.438, -10.442, -5.856], [-10.437, -6.219, -5.91], [-6.271, -10.441, -5.962], [-6.266, -6.334, -5.906], [-6.259, -2.135, -5.916], [-2.091, -2.026, -5.912], [-8.351, -10.439, -4.326], [-8.351, -6.264, -4.326], [-4.176, -10.439, -4.326], [-4.176, -6.264, -4.326], [-4.176, -2.088, -4.326], [-8.351, -2.088, -4.326], [-8.351, -8.351, -2.748], [-8.351, -4.176, -2.748], [-4.176, -8.351, -2.748], [-4.176, -4.176, -2.748], [-8.351, -12.527, -2.748], [0.0, 0.0, -2.748], [-10.439, -8.351, -1.374], [-2.088, -4.176, -1.374], [-6.264, -8.351, -1.374], [-6.264, -4.176, -1.374], [-10.439, -12.527, -1.374], [-6.264, -12.527, -1.374], [-10.439, -10.439, 0.0], [-10.439, -6.264, 0.0], [-6.264, -10.439, 0.0], [-6.264, -6.264, 0.0], [-6.264, -2.088, 0.0], [-2.088, -2.088, 0.0], [-8.351, -10.439, 1.579], [-8.351, -6.264, 1.579], [-4.176, -10.439, 1.579], [-4.176, -6.264, 1.579], [-4.176, -2.088, 1.579], [-8.351, -2.088, 1.579], [-8.351, -8.351, 3.158], [-8.351, -4.176, 3.158], [-4.176, -8.351, 3.158], [-4.176, -4.176, 3.158], [-8.351, -12.527, 3.158], [0.0, 0.0, 3.158], [-10.439, -8.351, 4.531], [-2.088, -4.176, 4.531], [-6.264, -8.351, 4.531], [-6.264, -4.176, 4.531], [-10.439, -12.527, 4.531], [-6.264, -12.527, 4.531], [-10.444, -10.446, 5.942], [-10.412, -6.226, 5.925], [-6.239, -10.447, 5.941], [-6.282, -6.228, 5.931], [-6.194, -2.107, 5.905], [-2.15, -2.108, 5.904], [-4.171, -2.532, 7.487], [-8.346, -2.681, 7.395], [-4.161, -11.046, 7.505], [-4.165, -6.167, 7.508], [-8.348, -5.572, 7.495], [-8.336, -10.184, 7.538], [-4.144, -0.12, 8.396], [-4.144, -8.622, 8.467], [-4.13, -5.803, 10.166], [-4.131, -11.206, 10.252], [-8.305, -9.75, 10.226], [-8.349, -5.562, 10.21], [-8.326, -2.641, 10.13], [-2.468, -0.051, 10.291], [-2.596, -3.402, 10.281], [-5.805, -0.057, 10.298], [-5.685, -3.386, 10.303], [-10.769, -8.277, 10.271], [-5.854, -8.269, 10.28], [-8.304, -11.722, 12.096], [-4.129, -9.224, 12.086], [-2.706, -1.675, 12.198], [-5.535, -1.666, 12.214], [-4.13, -4.173, 12.228], [-2.709, -6.693, 12.262], [-9.643, -4.233, 12.277], [-6.968, -4.242, 12.284], [-5.543, -6.691, 12.27], [-5.548, -11.715, 12.388], [-11.059, -11.712, 12.391], [-9.692, -9.191, 12.361], [-6.921, -9.191, 12.37], [-8.3, -6.736, 12.387], [-8.3, -1.668, 12.412], [-4.127, -0.852, 14.317], [-11.104, -8.334, 14.338], [-4.125, -5.84, 14.355], [-5.501, -8.337, 14.347], [-5.524, -3.344, 14.365], [-2.723, -3.333, 14.36], [-9.708, -5.843, 14.397], [-8.304, -3.311, 14.395], [-9.658, -10.866, 14.39], [-6.941, -10.872, 14.389], [-6.9, -0.823, 14.415], [-1.356, -0.836, 14.414], [-6.9, -5.847, 14.396], [-4.128, -10.8, 14.406], [-8.306, -8.353, 14.445], [-6.888, -9.236, 16.64], [-9.698, -9.238, 16.638], [-8.287, -11.746, 16.668], [-4.112, -9.229, 16.663], [-11.081, -11.734, 16.643], [-5.484, -1.709, 16.634], [-5.5, -11.731, 16.645], [-8.292, -1.704, 16.643], [-6.897, -4.192, 16.654], [-2.747, -1.726, 16.634], [-9.691, -4.202, 16.65], [-8.29, -6.708, 16.647], [-4.123, -4.252, 16.592], [-2.716, -6.731, 16.639], [-5.515, -6.733, 16.637], [-6.904, -10.853, 18.787], [-9.69, -10.86, 18.773], [-4.135, -0.834, 18.813], [-4.124, -10.854, 18.782], [-6.899, -0.834, 18.769], [-5.519, -3.346, 18.757], [-1.346, -0.847, 18.756], [-8.308, -3.343, 18.811], [-6.91, -5.855, 18.772], [-2.733, -3.339, 18.767], [-9.691, -5.861, 18.76], [-8.299, -8.362, 18.769], [-4.13, -5.822, 18.784], [-11.083, -8.341, 18.785], [-5.507, -8.337, 18.767], [-6.891, -9.224, 21.006], [-9.674, -9.235, 21.007], [-8.28, -11.752, 21.019], [-4.113, -9.215, 21.015], [-11.058, -11.728, 21.013], [-5.508, -1.73, 21.012], [-5.499, -11.743, 21.008], [-8.289, -1.687, 21.016], [-6.88, -4.209, 20.997], [-2.716, -1.731, 21.004], [-9.69, -4.214, 21.011], [-8.294, -6.712, 21.026], [-4.115, -4.216, 21.031], [-2.721, -6.724, 21.004], [-5.504, -6.734, 21.02], [-6.9, -10.833, 23.133], [-9.681, -10.85, 23.172], [-4.134, -0.822, 23.145], [-4.124, -10.857, 23.124], [-6.893, -0.863, 23.169], [-5.508, -3.356, 23.23], [-1.353, -0.853, 23.187], [-8.3, -3.362, 23.06], [-6.893, -5.839, 23.164], [-2.736, -3.337, 23.204], [-9.704, -5.844, 23.192], [-8.287, -8.364, 23.123], [-4.106, -5.831, 23.118], [-11.077, -8.336, 23.13], [-5.502, -8.34, 23.18]]}}], "notes_on_the_results": {"notes": ["in cell 1 the two interfaces together are rich in the semiconductor's anions, as the search could choose among a face's endings and add atoms; a real contact with fewer to draw on could have another barrier", "at electron barriers under 0.19 eV the Fermi level is inside r²SCAN's own conduction band, whose electrons may hold the barrier up", "the search could add or remove atoms at the chemical potentials given, as if from a reservoir, and the interface energy includes what that gained; had the two crystals been their only source, with pure elements left over or the alloy's proportions shifted, the same cells would give 1.47 J/m², or less if those elements reacted in turn", "along (001) this ordered alloy is a stack of pure planes, and the search tried only three of each face's four endings, so which parent compound's layer meets the contact, and a surplus of up to a plane, may come from that limit or from only a slight preference"]}, "run_times": ["structure search with the learned potential PET-MAD, 8 runs (136 to 222 atoms): 538 to 1,344 s each on 16 vCPUs (AMD EPYC, Intel Xeon).", "r²SCAN relaxation in our DFT code (222 atoms): 1,238 s on 60 vCPUs (AMD EPYC).", "r²SCAN single point in our DFT code (222 atoms): 1,147 s on 60 vCPUs (Intel Xeon)."]}